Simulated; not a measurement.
{"formula": "C", "space_group": "Fd-3m", "property": "the elastic constants, and the bulk, shear and Young's moduli", "method": {"name": "small strains, starting from the crystal as relaxed in vdW-DF-cx", "program": "VASP 6.6.1", "run_in": "vdW-DF-cx", "as_run": ["VASP strained the relaxed crystal, in vdW-DF-cx."], "in_general": "The cell is strained slightly along each independent direction, its atoms are relaxed, and the elastic constants are read from the stresses, in the ground state's own method and magnetic order. The moduli are Hill's means for a dense polycrystal at 0 K. They say how a perfect crystal gives at first, and nothing of when it yields or breaks. Our DFT code, VASP or ABINIT gives the forces and stresses, and our own scripts fit the constants to them. Outside our DFT code they also relax the atoms, and they correct VASP's stress for its cutoff."}, "notes": ["VASP strained the relaxed crystal, in vdW-DF-cx."], "structure": {"origin_choice": 2, "cell": {"a": 3.565}, "sites": [["C", "8a", 0.125, 0.125, 0.125]], "relaxed_in": "vdW-DF-cx", "starting_structure": "a measured one from the Crystallography Open Database"}, "values": {"bulk_modulus_in_GPa": 440, "shear_modulus_in_GPa": 519, "Young's_modulus_in_GPa": 1118}, "notes_on_the_results": {"notes": ["Elastic constants in GPa (atoms relaxed under strains of about 1%): C₁₁ = 1053, C₁₂ = 134, C₄₄ = 564.", "A polycrystal, by Hill's mean: bulk modulus 440 GPa, shear modulus 519 GPa, Young's modulus 1118 GPa, Poisson's ratio 0.08."]}, "run_times": {"this_calculation": ["The learned potential PET-OMat, finite-difference Hessian to precondition DFT's relaxation, 2 runs (2 atoms): 9 to 10 s each on 4 vCPUs (AMD EPYC).", "VASP, vdW-DF-cx relaxation in a fixed cell for the elastic constants, 2 runs (2 atoms, 12×12×12 k-mesh, 3 steps): 18 to 23 s each on 16 vCPUs.", "Together these used 12 vCPU-minutes."]}}